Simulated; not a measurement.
{"material": "amorphous SiO₂/largely crystalline HfO₂ with an oxide layer of 50% Ga and 50% Sn", "family": "dipole layers between amorphous silica and largely crystalline hafnia", "design": {"dopant": "Sn", "codopant": "Ga", "share": 50}, "added_cations_1e14_per_cm2": {"Ga": 3.63, "Sn": 3.63}, "method": "Learned potentials made this structure. NEP89 quenched the two films, and PET-MAD relaxed them, and then, with every mass set to 25 u, melted the middle of the stack at 5000 K, held it at 3200 K for 4.5 ps, cooled it to 1400 K in 9 ps and then to 100 K, and relaxed it. r²SCAN at 500 eV (PAW, Γ point, dipole correction) then relaxed it for up to 12 steps, towards 0.12 eV/Å. Atoms tagged 0 stayed where the potentials put them, and those tagged 2 moved as one body. The undoped stacks' and crystalline oxides' values were calculated beforehand in the DFT code, with the same PAW files. A threshold shift is the vacuum step of a blank, which is the same stack with a layer of HfO₂, less this stack's.", "check_against_measurements": "This method missed its check: for six elements, differences between mean shifts were 0.32 V off, where 0.25 was allowed and predicting no change gives 0.44. That supports a large change's direction, and not its size. The other quantities are unchecked. No measured shift was compared for Ga. No measured shift was compared for Sn.", "limits": "There is no silicon channel, gate metal or fixed charge, and the layer was put at the interface by hand. The potentials have no explicit long-range electrostatics. PET-MAD's energies favour large dipoles more than r²SCAN's do, so it probably exaggerates differences between layers. The slab's free faces can set its gap. The melt's height is fixed by an assumed volume for each oxide, which the added thickness mostly repeats.", "note": "This is one small glass. Its step scatters from glass to glass by 0.6 to 1.2 V, depending on the layer, so only the mean of many is a prediction. A state's shares are as the DFT code divides it among the atoms, and another division would give other shares.", "zero_of_the_shifts": "The blank only adds HfO₂ to HfO₂, which should shift nothing, yet its vacuum step lies 0.26 ± 0.05 V from that of the stack with no layer, for an unknown cause. So the zero of these shifts is unsure by about that much, and those from the blank were mostly more negative than the measured ones.", "threshold_shift_of_all_cells_V": {"mean": 0.035, "standard_error": 0.071, "cells": 122, "mean_from_the_stack_with_no_layer": 0.296}, "r2SCAN": {"vacuum_step_hafnia_less_silica_eV": -1.27, "slab_gap_eV": 3.191, "highest_filled_state_shares": {"Si": 0.0, "O": 0.95, "Hf": 0.04, "Sn": 0.01, "Ga": 0.0}, "lowest_empty_state_shares": {"Si": 0.03, "O": 0.59, "Hf": 0.05, "Sn": 0.27, "Ga": 0.06}, "threshold_shift_V": -0.508, "largest_force_left_eV_per_angstrom": 0.054, "dopants": {"Ga": {"effective_coordination_number": 4.54, "oxygen_bond_angstrom": 1.905, "share_of_its_oxygens_on_Si": 0.27, "share_of_its_oxygens_on_Hf": 0.6}, "Sn": {"effective_coordination_number": 5.05, "oxygen_bond_angstrom": 2.032, "share_of_its_oxygens_on_Si": 0.33, "share_of_its_oxygens_on_Hf": 0.56}}, "Si_O_Si_bridges": 43, "oxygens_on_one_Si": 11, "O_O_bonds": 0}, "structure_from_the_learned_potentials": {"cell_angstrom": [10.5, 10.5, 29.0], "elements": "Si O O Si O O O O O O O O O O Si O O O O Si O Si O Si O O O Si O O Si O Si Si O O O O O Si O O Si Si Si Si Si O O O O O O Si Si O O O Si Si Si Si O O O O O O Si Si O O O O O Hf O O Hf Hf O O O Hf Hf O Hf O Hf O O Hf O O O O O O O O O O Hf Hf O Hf O Hf Hf Hf O O Hf O O O O O O O O Hf O O O O O O Hf O O Hf O Hf Hf O Hf O Hf Hf Hf O O O Sn O O Ga O O Ga O Sn Ga O Ga O O Sn O O O O O Sn O", "tags": "0110000011001011011111110101001001100110111010111110011011000011000001101222211212122212221112222212212111211111211122111211212112221111222121221111111111111111111111", "positions_angstrom": [[5.218, 5.362, 8.002], [1.104, 6.043, 11.462], [7.904, 3.793, 9.324], [4.324, 3.213, 6.113], [1.137, 1.319, 5.929], [6.629, 0.207, 6.131], [0.399, 10.289, 8.083], [4.559, 6.758, 7.443], [1.542, 5.524, 8.924], [3.814, 2.239, 11.997], [2.836, 3.386, 5.471], [2.194, 7.564, 6.659], [0.926, 8.032, 9.774], [7.838, 1.337, 8.249], [1.486, 3.876, 9.046], [9.57, 5.989, 9.922], [4.456, 1.588, 6.242], [9.264, 9.354, 9.983], [6.445, 6.814, 11.51], [9.869, 1.712, 12.0], [5.387, 5.304, 9.62], [4.555, 9.716, 9.423], [4.219, 0.215, 10.646], [1.8, 8.668, 16.009], [0.028, 6.51, 5.511], [9.779, 0.112, 12.328], [10.154, 7.907, 7.664], [0.647, 6.452, 9.961], [5.563, 3.87, 5.237], [4.366, 4.037, 7.536], [2.373, 2.892, 11.719], [4.326, 9.26, 6.29], [7.028, 4.199, 5.939], [9.254, 4.644, 9.044], [9.805, 7.985, 12.247], [3.38, 8.829, 8.655], [7.637, 2.713, 6.147], [5.654, 8.71, 10.048], [7.976, 0.187, 14.996], [1.472, 2.885, 6.208], [3.763, 6.191, 11.414], [7.524, 9.217, 11.888], [6.164, 8.414, 11.569], [0.607, 7.782, 6.341], [2.48, 5.739, 12.27], [0.201, 0.11, 6.462], [9.114, 9.3, 11.628], [5.55, 4.651, 12.426], [0.985, 2.048, 11.82], [0.722, 9.266, 17.162], [5.889, 0.944, 12.761], [1.792, 2.91, 7.799], [9.182, 0.542, 6.15], [5.31, 5.703, 11.195], [7.681, 2.183, 9.668], [9.522, 5.233, 7.56], [6.208, 1.996, 10.385], [2.497, 3.46, 10.208], [10.381, 8.952, 8.896], [7.81, 1.194, 6.647], [5.103, 0.162, 6.683], [3.623, 8.076, 7.23], [10.437, 3.587, 9.417], [8.878, 1.805, 10.699], [5.194, 0.178, 8.291], [0.514, 9.245, 5.626], [6.644, 5.122, 7.234], [0.252, 3.848, 5.734], [9.777, 5.136, 5.973], [5.075, 1.375, 11.438], [2.383, 4.19, 12.716], [8.309, 4.967, 5.251], [10.454, 9.759, 20.068], [5.459, 8.435, 21.938], [5.46, 5.716, 21.754], [1.962, 6.97, 23.336], [1.961, 5.717, 21.754], [8.791, 7.23, 18.721], [9.002, 5.572, 19.625], [5.457, 1.715, 23.327], [5.484, 9.894, 15.402], [3.707, 0.422, 23.692], [4.797, 6.901, 15.065], [7.208, 9.552, 22.224], [0.209, 4.308, 22.241], [1.956, 3.19, 21.945], [5.51, 0.429, 19.601], [7.206, 2.862, 23.761], [8.956, 1.715, 23.33], [8.959, 3.193, 21.949], [8.31, 4.913, 17.827], [0.429, 2.358, 17.324], [4.233, 1.69, 15.583], [7.208, 8.116, 23.758], [1.952, 0.466, 21.741], [8.963, 5.721, 21.76], [8.956, 0.468, 21.741], [1.961, 8.437, 21.938], [4.085, 6.858, 20.165], [0.207, 2.861, 23.763], [5.457, 0.464, 21.74], [6.77, 3.276, 14.479], [3.709, 4.305, 22.234], [1.644, 9.774, 19.028], [0.381, 4.943, 19.876], [5.351, 5.3, 19.526], [3.71, 8.118, 23.756], [2.244, 5.824, 19.618], [8.771, 3.962, 14.582], [4.224, 8.023, 18.61], [7.2, 9.825, 20.13], [7.0, 1.761, 19.4], [5.46, 6.968, 23.337], [0.381, 8.711, 14.87], [3.745, 9.65, 19.933], [8.115, 8.425, 16.207], [7.206, 0.42, 23.697], [3.712, 5.673, 23.709], [3.66, 4.323, 20.069], [7.389, 5.594, 15.296], [9.129, 3.098, 16.282], [3.71, 9.553, 22.22], [4.237, 1.342, 18.216], [5.646, 3.903, 17.966], [7.21, 5.674, 23.714], [0.367, 1.097, 15.848], [8.96, 8.439, 21.946], [9.38, 2.349, 18.778], [7.576, 2.939, 17.816], [5.459, 3.189, 21.942], [0.217, 5.674, 23.717], [1.956, 1.715, 23.328], [5.992, 6.878, 18.239], [3.982, 3.047, 17.078], [7.647, 6.74, 17.115], [7.21, 4.651, 20.139], [0.211, 9.555, 22.222], [0.204, 0.42, 23.697], [8.962, 6.972, 23.342], [8.82, 0.488, 19.601], [7.209, 4.307, 22.239], [1.35, 1.117, 18.526], [3.707, 2.862, 23.758], [0.214, 8.118, 23.756], [6.24, 1.318, 14.65], [2.068, 3.518, 17.248], [5.633, 9.608, 17.974], [7.052, 9.985, 16.673], [9.325, 2.696, 13.165], [3.097, 9.23, 17.296], [4.213, 0.121, 16.666], [9.979, 5.49, 14.276], [9.675, 10.018, 15.912], [3.368, 6.072, 16.042], [2.262, 6.699, 13.553], [4.476, 8.618, 14.345], [1.863, 7.042, 16.118], [5.037, 8.682, 12.668], [5.69, 5.048, 14.376], [8.645, 10.427, 17.69], [2.86, 9.281, 14.894], [1.978, 7.696, 19.079], [6.631, 1.535, 16.688], [3.619, 5.964, 17.902], [0.308, 7.122, 13.667], [4.107, 4.454, 15.473]]}, "structure_after_r2SCAN": {"cell_angstrom": [10.5, 10.5, 29.0], "elements": "Si O O Si O O O O O O O O O O Si O O O O Si O Si O Si O O O Si O O Si O Si Si O O O O O Si O O Si Si Si Si Si O O O O O O Si Si O O O Si Si Si Si O O O O O O Si Si O O O O O Hf O O Hf Hf O O O Hf Hf O Hf O Hf O O Hf O O O O O O O O O O Hf Hf O Hf O Hf Hf Hf O O Hf O O O O O O O O Hf O O O O O O Hf O O Hf O Hf Hf O Hf O Hf Hf Hf O O O Sn O O Ga O O Ga O Sn Ga O Ga O O Sn O O O O O Sn O", "tags": "0110000011001011011111110101001001100110111010111110011011000011000001101222211212122212221112222212212111211111211122111211212112221111222121221111111111111111111111", "positions_angstrom": [[5.218, 5.362, 8.002], [1.119, 6.016, 11.46], [7.918, 3.783, 9.339], [4.324, 3.213, 6.113], [1.137, 1.319, 5.929], [6.629, 0.207, 6.131], [0.399, 10.289, 8.083], [4.559, 6.758, 7.443], [1.556, 5.519, 8.932], [3.843, 2.188, 11.96], [2.836, 3.386, 5.471], [2.194, 7.564, 6.659], [0.926, 8.029, 9.778], [7.838, 1.337, 8.249], [1.493, 3.87, 9.046], [9.58, 5.981, 9.923], [4.456, 1.588, 6.242], [9.234, 9.31, 9.956], [6.446, 6.751, 11.497], [9.911, 1.611, 11.924], [5.415, 5.273, 9.596], [4.582, 9.682, 9.402], [4.243, 0.158, 10.632], [1.922, 8.51, 15.891], [0.028, 6.51, 5.511], [9.795, 0.021, 12.285], [10.154, 7.907, 7.664], [0.652, 6.447, 9.958], [5.563, 3.87, 5.237], [4.366, 4.037, 7.536], [2.385, 2.79, 11.67], [4.326, 9.26, 6.29], [7.028, 4.199, 5.939], [9.26, 4.637, 9.044], [9.768, 7.888, 12.193], [3.38, 8.829, 8.655], [7.637, 2.713, 6.147], [5.703, 8.656, 9.955], [8.1, 0.033, 14.831], [1.472, 2.885, 6.208], [3.787, 6.037, 11.408], [7.509, 9.15, 11.862], [6.165, 8.35, 11.49], [0.607, 7.782, 6.341], [2.497, 5.609, 12.25], [0.201, 0.11, 6.462], [9.095, 9.224, 11.599], [5.65, 4.513, 12.336], [1.028, 1.899, 11.71], [0.866, 9.132, 17.026], [5.944, 0.872, 12.682], [1.792, 2.91, 7.799], [9.182, 0.542, 6.15], [5.346, 5.61, 11.174], [7.689, 2.17, 9.659], [9.522, 5.233, 7.56], [6.21, 1.98, 10.346], [2.514, 3.431, 10.189], [10.381, 8.952, 8.896], [7.81, 1.194, 6.647], [5.103, 0.162, 6.683], [3.623, 8.076, 7.23], [10.446, 3.585, 9.422], [8.892, 1.736, 10.654], [5.194, 0.178, 8.291], [0.514, 9.245, 5.626], [6.644, 5.122, 7.234], [0.252, 3.848, 5.734], [9.777, 5.136, 5.973], [5.101, 1.329, 11.396], [2.323, 4.067, 12.688], [8.309, 4.967, 5.251], [10.635, 9.506, 19.867], [5.661, 8.14, 21.72], [5.662, 5.422, 21.535], [2.164, 6.676, 23.117], [2.163, 5.422, 21.535], [8.996, 7.004, 18.565], [9.205, 5.315, 19.41], [5.659, 1.42, 23.108], [5.607, 9.721, 15.239], [3.909, 0.128, 23.473], [4.858, 6.734, 14.876], [7.41, 9.258, 22.005], [0.411, 4.013, 22.023], [2.158, 2.896, 21.726], [5.713, 0.2, 19.412], [7.408, 2.568, 23.543], [9.158, 1.421, 23.111], [9.161, 2.899, 21.73], [8.484, 4.723, 17.607], [0.576, 2.194, 17.193], [4.358, 1.526, 15.468], [7.41, 7.822, 23.539], [2.154, 0.172, 21.522], [9.165, 5.427, 21.541], [9.158, 0.174, 21.522], [2.163, 8.143, 21.719], [4.264, 6.614, 19.98], [0.409, 2.567, 23.544], [5.659, 0.17, 21.521], [6.862, 3.134, 14.405], [3.911, 4.011, 22.015], [1.838, 9.587, 18.877], [0.58, 4.687, 19.651], [5.549, 5.082, 19.339], [3.912, 7.824, 23.538], [2.428, 5.59, 19.393], [8.853, 3.841, 14.508], [4.388, 7.795, 18.436], [7.403, 9.578, 19.91], [7.187, 1.534, 19.262], [5.662, 6.674, 23.118], [0.502, 8.569, 14.741], [3.953, 9.412, 19.76], [8.291, 8.25, 16.042], [7.408, 0.126, 23.478], [3.914, 5.379, 23.49], [3.86, 4.078, 19.836], [7.471, 5.467, 15.153], [9.246, 2.878, 16.137], [3.912, 9.259, 22.001], [4.376, 1.152, 18.084], [5.819, 3.709, 17.768], [7.412, 5.379, 23.495], [0.536, 0.957, 15.693], [9.162, 8.145, 21.727], [9.539, 2.173, 18.643], [7.728, 2.74, 17.687], [5.661, 2.895, 21.724], [0.419, 5.38, 23.498], [2.158, 1.42, 23.11], [6.17, 6.671, 18.065], [4.114, 2.882, 16.971], [7.831, 6.574, 16.972], [7.411, 4.368, 19.907], [0.413, 9.261, 22.003], [0.406, 0.126, 23.478], [9.164, 6.678, 23.124], [9.017, 0.266, 19.417], [7.411, 4.013, 22.02], [1.468, 0.925, 18.378], [3.909, 2.568, 23.539], [0.416, 7.824, 23.537], [6.354, 1.17, 14.557], [2.203, 3.377, 17.153], [5.803, 9.396, 17.785], [7.203, 9.782, 16.488], [9.411, 2.621, 13.073], [3.257, 9.049, 17.147], [4.36, -0.05, 16.535], [10.047, 5.396, 14.242], [9.822, 9.899, 15.745], [3.429, 5.895, 15.857], [2.3, 6.551, 13.541], [4.548, 8.478, 14.211], [1.959, 6.891, 16.055], [4.973, 8.638, 12.507], [5.778, 4.894, 14.276], [8.797, 10.28, 17.496], [2.95, 9.137, 14.765], [2.178, 7.485, 18.911], [6.757, 1.33, 16.576], [3.791, 5.747, 17.698], [0.339, 7.002, 13.547], [4.189, 4.271, 15.326]]}, "run_times": ["melt and quench of 2 cells with the learned potential PET-MAD, 64 runs (166 atoms): 2,485 to 5,979 s each on 4 vCPUs (AMD EPYC, Intel Xeon).", "r²SCAN relaxation, 128 runs (166 atoms): 150 to 1,558 s each on 16 vCPUs (AMD EPYC, Intel Xeon).", "HSE06 single point, 4 runs (166 atoms): 434 to 637 s each on 16 vCPUs (AMD EPYC)."]}